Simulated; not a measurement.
{"formula": "Cs4La3USe8", "space_group": "R-3m", "property": "electric field gradients and quadrupole couplings", "method": {"name": "r²SCAN+rVV10", "program": "dft", "known_error": "In our tests on 74 crystals, none a known magnet or with a U, 83 quadrupole couplings lay typically 10% from the measured ones, but small ones can be far off, and in four salts with nearly degenerate d orbitals Fe's Mössbauer splittings were mostly 1.6 to 3 times too large."}, "notes": ["The gradients are for atoms at rest. Vzz is the tensor's principal value of largest size. A coupling is the size of eQVzz/h, for the isotope's tabulated quadrupole moment Q (Stone, IAEA, INDC(NDS)-0833, 2021). A site's number counts its element's sites in the structure's order.", "Spin–orbit coupling is left out, which can move the gradients at and beside U. In our tests it moved some heavy elements' by next to nothing, and Bi's in Bi₂Se₃ by over half.", "The gradients are those of the magnetic state, whose order, uneven filling of the orbitals or slight distortion can give a site a gradient or an asymmetry that the structure's symmetry forbids. Where it makes a site's atoms differ, the largest is given. An NQR line leaves out the hyperfine field of that order, which would split it.", "The remaining notes are on the crystal's structure and ground state.", "A partly filled 5f shell has several states in r²SCAN, and a calculation can end in one that is up to 0.1 eV per atom above the lowest, with another gap and another ranking of the magnetic orders.", "The ground state's moments on uranium are the spins alone, without the orbital moments that spin–orbit coupling brings. The real moments on uranium, and their order, may be quite different, or they may vanish.", "r²SCAN puts the filled 5f levels of uranium too high and the empty ones too low, so the real gap may be much wider than r²SCAN's.", "The ground state's band edges weren't searched for again with spin–orbit coupling, so its gap with that may be too wide. The ground state's two gaps alone don't show whether spin–orbit coupling has inverted the bands.", "With spin–orbit coupling a gap in r²SCAN+rVV10 is usually too narrow, unless the bands are inverted, so it needn't be nearer the real one than the gap without.", "r²SCAN+rVV10 can choose the wrong magnetic order, or give one to a crystal that really has none."], "caution": "Some of these results are doubtful; see the notes after them.", "values": {"sites": {"Cs1": {"Vzz_1e21_V_per_m2": -11.2, "asymmetry": 0.0, "isotope": "133Cs", "quadrupole_coupling_size_MHz": 0.927, "highest_NQR_line_MHz": 0.199}, "Cs2": {"Vzz_1e21_V_per_m2": -11.9, "asymmetry": 0.03, "isotope": "133Cs", "quadrupole_coupling_size_MHz": 0.985, "highest_NQR_line_MHz": 0.211}, "La": {"Vzz_1e21_V_per_m2": 4.63, "asymmetry": 0.08, "Vzz_axis": "at 62° to its shortest bond (to Se)", "isotope": "139La", "quadrupole_coupling_size_MHz": 23.1, "highest_NQR_line_MHz": 4.94}, "U": {"Vzz_1e21_V_per_m2": null}, "Se1": {"Vzz_1e21_V_per_m2": 0.65, "asymmetry": 0.0}, "Se2": {"Vzz_1e21_V_per_m2": -0.51, "asymmetry": 0.95}}}, "structure": {"cell": {"a": 8.864, "c": 24.965}, "sites": [["Cs", "3a", 0, 0, 0], ["Cs", "9e", 0.5, 0, 0], ["La", "9d", 0.5, 0, 0.5], ["U", "3b", 0, 0, 0.5], ["Se", "6c", 0, 0, 0.2313], ["Se", "18h", 0.1645, 0.8355, 0.5641]], "relaxed_in": "r²SCAN+rVV10", "starting_structure": "a calculated one from the Alexandria database"}, "ground_state": {"method": "r²SCAN+rVV10", "program": "dft", "energy_above_hull_meV_per_atom": 1, "magnetic_order": "antiferromagnetic", "kind_of_order_is_decided_in_this_method": false}, "notes_on_the_results": {"notes": ["In 10²¹ V/m², Vzz comes out as +6.61 (asymmetry 0.01) at U. That isn't given as a value, since the f shell may be partly filled, and this calculation can't be relied on for which of its orbitals are filled.", "Among the atoms of La, Vzz lies along 3 different directions.", "Where the asymmetry is near 1, Vzz's sign and axis say little.", "The remaining notes are on the crystal's structure and ground state.", "The magnetic order is undecided, since the orders that were compared may have ended in different structures or states."]}, "run_times": {"this_property": ["r²SCAN+rVV10 single point with electric field gradients (32 atoms, 64 k-points, spin-polarised): 19 min on 16 vCPUs (Intel Xeon)."]}}